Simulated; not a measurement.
{"formula": "Sc2NiAg", "space_group": "P4/mmm", "property": "plasma frequency and Fermi velocity", "method": {"name": "r²SCAN", "program": "The DFT code and BoltzTraP2 26.3.1", "known_error": "In our tests on 28 metals, its plasma frequencies missed the measured ones by 13% in the median and were mostly too high, most of all in the magnets Fe and FeSn, at 1.7 and 2.6 times the measured."}, "notes": ["BoltzTraP2 interpolated the bands from 640 irreducible k-points. The sums over the Fermi surface are at 300 K, without spin–orbit coupling. The plasma frequency is Drude's, unscreened. All electrons are taken to have one mean free path λ, which isn't calculated. Correlations that make electrons heavier are left out."], "caution": "The crystal's structure or ground state is in some doubt; see the notes after the results.", "values": {"plasma_frequency_eV": 5.72, "rms_fermi_velocity_1e5_m_per_s": 5.44, "resistivity_times_mean_free_path_1e-16_ohm_m2": 8.48, "lowest_plasma_frequency_eV": 5.63, "highest_plasma_frequency_eV": 5.76, "resistivity_times_mean_free_path_along_best_axis_1e-16_ohm_m2": 8.39, "resistivity_times_mean_free_path_along_worst_axis_1e-16_ohm_m2": 8.52}, "structure": {"cell": {"a": 4.648, "c": 3.298}, "sites": [["Sc", "2e", 0, 0.5, 0.5], ["Ni", "1a", 0, 0, 0], ["Ag", "1c", 0.5, 0.5, 0]], "relaxed_in": "r²SCAN", "starting_structure": "a calculated one from the Alexandria database"}, "ground_state": {"method": "r²SCAN", "program": "dft", "energy_above_hull_meV_per_atom": 68, "magnetic_order": "none"}, "notes_on_the_results": {"notes": ["The plasma frequency is 5.76 eV in the ab plane and 5.63 along c, with a root mean square of 5.72. On their own k-mesh, these sums have 0.75 states per eV and atom at the Fermi level.", "The resistivity times λ is 8.52 × 10⁻¹⁶ Ω m² in the ab plane and 8.39 along c, with a harmonic mean of 8.48.", "The remaining notes are on the crystal's structure and ground state.", "Another structure of this formula, one from Alexandria in space group P4/mmm too but with its atoms arranged differently, lies 66 meV per atom below the crystal."]}, "run_times": {"this_property": ["r²SCAN single point with band energies, 5 runs (4 atoms, 588 k-points): from 9 s (bands at 320 k-points) to 22 s (bands at 272 k-points) on 4 vCPUs (Intel Xeon), summing to 69 s.", "BoltzTraP2, band interpolation and Boltzmann transport, 3 runs (4 atoms, 4 bands): from 6 s (110 irreducible k-points) to 9 s (640 irreducible k-points) on 4 vCPUs (Intel Xeon), summing to 21 s.", "Together these used 6.0 vCPU-minutes."]}}